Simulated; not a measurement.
{"formula": "Y5Sc", "space_group": "P-62m", "property": "magnetic ground state among collinear orders", "method": {"name": "r²SCAN", "program": "dft", "known_error": "On metals with no moment on V to Ni or in an f shell in our tests, it told rightly whether a magnet has a net moment or is an antiferromagnet in 4 of 7, gave moments to 7 of 18 that have no magnetic order, and made weak magnets' moments several times too large. Its competing phases and elements may have used one too. Put on one zero, their energies agreed within 0.13 meV per atom in nine of ten, but about one magnetic run in fifty ended in another state."}, "notes": ["The moments are spins alone, and a site's is that within a sphere whose radius is about 0.4 of its atom's shortest bond.", "A label such as Y1 counts that element's sites, in the structure's order.", "r²SCAN can give a metal moments that are too large, or that the real one lacks, and can choose the wrong order."], "caution": "Some of these results are doubtful; see the notes after them.", "structure": {"cell": {"a": 6.211, "c": 5.779}, "sites": [["Y", "2c", "1/3", "2/3", 0], ["Y", "3g", 0.3235, 0, 0.5], ["Sc", "1a", 0, 0, 0]], "relaxed_in": "r²SCAN", "starting_structure": "a calculated one from the Open Quantum Materials Database"}, "values": {"magnetic_order": "ferromagnetic", "kind_of_order_is_decided_in_this_method": true, "net_moment_μB_per_formula_unit": 4.14, "magnetisation_T": 0.25, "site_moments_μB": {"Y1": 0.37, "Y2": 0.37, "Sc": 0.63}, "spin_polarisation_at_fermi_level_percent": -20, "list_of_orders": [{"order": "parallel spins", "energy_meV_per_magnetic_atom": 0}, {"order": "spins opposed in half of the Sc–Y2 pairs at 3.52 Å and all of the Y2–Y2 pairs at 5.78 Å (0.4 μB on Sc)", "energy_meV_per_magnetic_atom": 9.3}, {"order": "spins opposed in all of the Y2–Y2 pairs at 5.78 Å (0.3 μB on only 3/5 of the Y and no moment on Sc)", "energy_meV_per_magnetic_atom": 18.9}]}, "ground_state": {"method": "r²SCAN", "program": "dft", "energy_above_hull_meV_per_atom": 20}, "notes_on_the_results": {"notes": ["By their coarse meshes of k-points, the list's energies can be several meV off.", "The polarisation is averaged over about 0.1 eV, and is negative since it favours the minority spin.", "This is the lowest state found from 12 collinear starts. The list's distances and energies, per Y or Sc atom, are from rougher runs with fewer k-points, on the structure relaxed from parallel spins. With the two compared states relaxed and with the full k-points, the best other state lies 9.8 meV per Y or Sc atom higher. The list leaves out the state without moments, which lies at +48."]}}